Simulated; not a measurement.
{"formula": "CrSbF4", "space_group": "Pmn2_1", "property": "dielectric response", "method": {"name": "r²SCAN+U (U = 1 eV on Cr) finite displacements for the vibrations and the Born charges, by forces and Berry phases, and HSE06 perturbation theory for the electronic permittivity, at 0 K, in its magnetic order", "program": "dft", "known_error": "In our tests of this method on magnetic insulators in which HSE06 gave a value, most of them with a U, the electronic permittivity was typically 5% from the measured one (12 crystals, whose mean errors reached 10%), and the static one typically 7% (15, many measured at room temperature, whose mean errors reached 21%)."}, "notes": ["Perturbation theory here doesn't take r²SCAN with spin, so the electronic permittivity is HSE06's, on the same structure.", "The indices and the reflectance, at normal incidence, hold well below the gap and above the vibrations, and the polarisability is by Clausius and Mossotti's relation. A single permittivity is a mean over directions, and the single index and the reflectance follow from the mean electronic permittivity. The principal indices are listed lowest first, and the birefringence is their spread.", "Tensors have x along a and y in the plane of a and b, and a Born tensor is that of the atom at its site's listed position, with a row for each direction of the field. An element's sites are numbered in the structure's order.", "The listed frequencies are harmonic, at Γ and transverse, with each degenerate set given once. Stability away from Γ wasn't calculated.", "The values leave out spin–orbit coupling.", "The remaining notes are on the crystal's structure and ground state.", "In our tests on five chlorides and bromides, the gap in r²SCAN with a U was up to 1.5 eV too narrow. We have tested no fluoride, whose gap may be several eV too narrow.", "r²SCAN+U can choose the wrong magnetic order, or give one to a crystal that really has none."], "caution": "Some of these results are doubtful; see the notes after them.", "values": {"static_permittivity": 8.9, "electronic_permittivity": 4.07, "ionic_permittivity": 4.82, "refractive_index": 2.02, "principal_refractive_indices": [1.717, 2.074, 2.228], "birefringence": 0.511, "reflectance_below_the_gap": 0.114, "electronic_polarisability_Å3_per_formula_unit": 12.3, "static_permittivity_tensor": [[10.3, 0, 0], [0, 6.37, 0], [0, 0, 10.0]], "electronic_permittivity_tensor": [[2.95, 0, 0], [0, 4.3, 0], [0, 0, 4.97]], "born_charges_e": [{"site": "Cr", "mean": 2.8, "tensor": [[3.33, 0, 0], [0, 2.43, 0.05], [0, 0.23, 2.65]]}, {"site": "Sb", "mean": 2.93, "tensor": [[3.87, 0, 0], [0, 1.87, 0.29], [0, 1.13, 3.05]]}, {"site": "F1", "mean": -1.69, "tensor": [[-0.53, 0, 0], [0, -1.0, -0.06], [0, -0.94, -3.55]]}, {"site": "F2", "mean": -1.22, "tensor": [[-0.52, 0, 0], [0, -2.34, -0.22], [0, -0.09, -0.8]]}, {"site": "F3", "mean": -1.41, "tensor": [[-3.08, -0.2, 0.52], [-0.21, -0.48, 0.03], [1.38, 0.13, -0.67]]}], "infrared_active_frequencies_cm-1": [34, 70, 76, 77, 111, 116, 143, 157, 166, 171, 182, 199, 203, 212, 215, 243, 272, 281, 288, 455, 456, 457, 488, 543, 544, 566], "permittivity_that_each_adds": [0.07, 0.0, 0.02, 0.03, 0.01, 0.14, 0.15, 0.21, 0.24, 0.9, 0.01, 0.04, 0.02, 0.21, 0.1, 0.56, 0.42, 0.01, 0.02, 0.31, 0.02, 0.78, 0.35, 0.21, 0.0, 0.0], "other_optical_frequencies_cm-1": [51, 111, 122, 169, 231, 301, 458], "highest_polar_longitudinal_frequency_cm-1": 640}, "structure": {"cell": {"a": 8.06, "b": 3.888, "c": 6.484}, "sites": [["Cr", "2a", 0, 0.0989, 0], ["Sb", "2a", 0, 0.8412, 0.4191], ["F", "2a", 0, 0.1263, 0.676], ["F", "2a", 0, 0.5987, 0.0011], ["F", "4b", 0.2397, 0.0957, 0.9862]], "relaxed_in": "r²SCAN+U (U = 1 eV on Cr)", "starting_structure": "a calculated one from the Alexandria database"}, "ground_state": {"method": "r²SCAN+U", "program": "dft", "energy_above_hull_meV_per_atom": 292, "magnetic_order": "antiferromagnetic"}, "notes_on_the_results": {"notes": ["Of the 4.82 that the ions add to the mean permittivity, 0.90 comes from the vibration at 171 cm⁻¹ (kinetic energy 67% F and 29% Sb), 0.78 from that at 457 cm⁻¹ (61% F and 39% Cr) and 0.56 from that at 243 cm⁻¹ (92% F). The lowest vibration that adds 0.1 or more is at 116 cm⁻¹ (96% F), and adds 0.14. The polar vibrations' mean frequency, weighted by what each adds and taken over inverse squares, is 214 cm⁻¹. That leaves out those under 77 cm⁻¹, which together add only 0.09.", "The lowest optical vibration's kinetic energy is 95% F, and the highest one's 98% F.", "In this method a strain lowers the structure's energy, so it is mechanically unstable, and these values are for it undistorted.", "Where the gap without exact exchange is narrow or closed, as it is here, HSE06's electronic permittivity can be far off.", "For comparison, the crystal was relaxed again and calculated wholly in PBEsol, with a U of 2.8 eV on Cr. Its volume there is 2.0% larger. Its gap on the k-mesh is then 0.84 eV. That gives a mean electronic permittivity of 6.05 and a static one of 10.6, with the lowest vibration at 22 cm⁻¹. That relaxation, and any run in PBEsol with phonons or Berry phases, count in this record's times, but not in its values.", "The remaining notes are on the crystal's structure and ground state.", "Started from a learned potential's guess instead, DFT relaxes the crystal into another form, with space group Pnnm and 16.69 Å³ per atom, which is 6 meV per atom lower, and which the energy above the hull doesn't count."]}, "run_times": {"this_property": ["r²SCAN+U finite-difference Γ-point phonons with their ground state (24 atoms, 48 k-points, spin-polarised): 15 min on 16 vCPUs (Intel Xeon).", "r²SCAN+U single point with Berry-phase polarisation, 23 runs (24 atoms, 80 k-points, spin-polarised): 31 to 74 s each on 16 vCPUs (Intel Xeon), summing to 19 min.", "HSE06 single point (24 atoms, 3×3×3 k-mesh, spin-polarised): 2.0 min on 16 vCPUs (Intel Xeon).", "HSE06 DFPT permittivity and Born charges with their ground state (24 atoms, 3×3×3 k-mesh, further k-points of its own for the field's response, spin-polarised): 11 min on 32 vCPUs (Intel Xeon).", "PBEsol+U single point (24 atoms, 24 k-points, spin-polarised): 29 s on 4 vCPUs (Intel Xeon).", "PBEsol+U single point, 2 runs (24 atoms, spin-polarised): 29 s (96 k-points) and 42 s (128 k-points) on 16 vCPUs (Intel Xeon).", "PBEsol+U relaxation (24 atoms, 48 k-points, spin-polarised, 9 steps): 50 s on 16 vCPUs (Intel Xeon).", "PBEsol+U single point with band energies, 2 runs (24 atoms, 96 k-points, spin-polarised): 27 s (bands at 8 k-points) and 48 s (bands at 63 k-points) on 16 vCPUs (Intel Xeon).", "PBEsol+U DFPT Γ-point phonons, permittivity and Born charges with their ground state (24 atoms, 54 k-points, spin-polarised): 91 min on 16 vCPUs (Intel Xeon).", "Together these used 40 vCPU-hours."]}}